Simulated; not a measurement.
{"formula": "Y4NiSe3", "space_group": "Cmmm", "property": "band gap", "method": {"name": "HSE06, without phonons or spin–orbit coupling", "program": "dft", "known_error": "In our tests HSE06 left no gap in two magnets that are measured to have one of about 1 eV or more."}, "notes": ["The calculation keeps the crystal's symmetry, so it could miss a gap that needs orbitals or charges to order, or atoms to pair."], "caution": "The crystal's structure or ground state is in some doubt; see the notes after the results.", "structure": {"cell": {"a": 8.337, "b": 11.545, "c": 3.959}, "sites": [["Y", "4g", 0.2724, 0, 0], ["Y", "4j", 0, 0.2635, 0.5], ["Ni", "2c", 0.5, 0, 0.5], ["Se", "2d", 0, 0, 0.5], ["Se", "4e", 0.25, 0.25, 0]], "relaxed_in": "r²SCAN", "starting_structure": "a calculated one from the Alexandria database"}, "values": {"band_gap_eV": 0.0, "sizes_of_the_largest_moments_within_atomic_spheres_μB": {"Ni": 0.14, "Y": 0.11}}, "ground_state": {"method": "r²SCAN", "program": "dft", "energy_above_hull_meV_per_atom": 45, "band_gap_eV": 0.0, "magnetic_order": "antiferromagnetic", "kind_of_order_is_decided_in_this_method": false}, "notes_on_the_results": {"notes": ["The remaining notes are on the crystal's structure and ground state.", "The magnetic order is undecided, since the lowest states are too close to rank with confidence. Only some starts reach its moments, and DFT often gives such a metal moments that the real one lacks, so this one's may not be real."]}, "run_times": {"this_property": ["HSE06 single point with band energies (16 atoms, 48 k-points, bands at 6 k-points, spin-polarised): 1.9 min on 32 vCPUs (AMD EPYC).", "PBEsol+U single point (16 atoms, 6 k-points, spin-polarised): 9 s on 4 vCPUs (AMD EPYC).", "HSE06 single point (16 atoms, 48 k-points, spin-polarised): 42 s on 32 vCPUs (AMD EPYC).", "Together these used 83 vCPU-minutes."]}}